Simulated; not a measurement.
{"formula": "CuMg2WO6", "space_group": "P2_1/c", "property": "orbital make-up of the electronic states", "method": {"name": "r²SCAN+U (U = 3 eV on Cu and 3 eV on W), with Löwdin's projections of the states", "program": "our DFT code", "known_error": "In our tests on eleven compounds of Cr to Ni, VASP's U, which acts on other orbitals than our DFT code's, gave the d states 1 to 9 points more of the valence edge, in one made the lowest empty state another band's, and moved the d states' centre up by up to 0.4 eV and the anion's p down by up to 0.6 in the five where those were compared, while another choice of orbitals often changes a share by 10 to 60% of itself."}, "notes": ["Our DFT code projects the states on free atoms' orbitals, made orthogonal by Löwdin's method, and our own script averages over energy, so counts and shares are approximate.", "A shell's centre is the mean energy of the middle 80% of its filled states, over all its element's atoms, and its marks are the means around their 10% and 90% points. Its count includes its share of the bonds, so a formally empty shell has one too.", "What a shell has below the lowest energy that is counted, as in the 2s bands of N, O and F, is left out, so its count can be short.", "Energies are from the valence-band top, and states are counted down to −12 eV. A shell may have gaps between its marks, so its centre is a mean and needn't be a level. Weight in a distant band can pull a mark far out, and the centre too.", "The U lowers the filled states of the shell that it acts on and raises the empty ones, so these figures depend on its size.", "The shares of the highest filled and the lowest empty state are means over any states that are degenerate with them. Those within 0.3 eV can differ, since a flatter band nearby can outweigh that state.", "The rest of the states lies in shells that aren't named, such as most elements' outer s, or in no orbital, as between the atoms. Most metals' empty p shells aren't projected on, so their neighbours' counts and shares take in part of that weight.", "These states are calculated without spin–orbit coupling, which would split W 5d.", "The remaining notes are on the crystal's structure and ground state.", "In our tests on ten oxides and oxychlorides of divalent Cu, the gap in r²SCAN with a U missed measured ones by 0.4 eV on average, and was from 1.0 too narrow to 0.4 too wide.", "r²SCAN+U can choose the wrong magnetic order, or give one to a crystal that really has none."], "caution": "The crystal's structure or ground state is in some doubt; see the notes after the results.", "structure": {"cell": {"a": 4.999, "b": 5.114, "c": 9.562, "beta": 120.17}, "sites": [["Cu", "2a", 0, 0, 0], ["Mg", "4e", 0.2033, 0.0406, 0.7198], ["W", "2d", 0.5, 0, 0.5], ["O", "4e", 0.1455, 0.1908, 0.4628], ["O", "4e", 0.2068, 0.711, 0.3887], ["O", "4e", 0.4473, 0.1214, 0.3003]], "relaxed_in": "r²SCAN+U (U = 3 eV on Cu and 3 eV on W)", "starting_structure": "a calculated one from the Materials Project"}, "values": {"filled_shells": {"Cu 3d": {"electrons_per_atom": 9.2, "centre_eV": -3.3, "lower_mark_eV": -5.4, "upper_mark_eV": -1.3}, "W 5d": {"electrons_per_atom": 2.9, "centre_eV": -4.53, "lower_mark_eV": -5.9, "upper_mark_eV": -2.3}, "O 2p": {"electrons_per_atom": 5.1, "centre_eV": -2.6, "lower_mark_eV": -5.3, "upper_mark_eV": -0.7}}, "shares_within_0.3_eV_of_the_valence_band_top_percent": {"O 2p": 82, "Cu 3d": 14, "W 5d": 1, "the rest": 3}, "shares_within_0.3_eV_of_the_conduction_band_bottom_percent": {"Cu 3d": 57, "O 2p": 26, "W 5d": 10, "the rest": 7}, "shares_of_the_highest_filled_state_percent": {"O 2p": 85, "Cu 3d": 11, "W 5d": 1, "the rest": 2}, "shares_of_the_lowest_empty_state_percent": {"Cu 3d": 56, "O 2p": 23, "W 5d": 13, "the rest": 8}}, "ground_state": {"method": "r²SCAN+U", "program": "our DFT code", "energy_above_hull_meV_per_atom": 85, "magnetic_order": "antiferromagnetic"}, "notes_on_the_results": {"notes": ["The remaining notes are on the crystal's structure and ground state.", "The electrons with a U may settle in several states, and this is the lowest that a search found in this cell."]}, "run_times": {"this_property": ["Our DFT code, r²SCAN+U single point with density of states (40 atoms, 45 k-points, 539-point k-mesh for the density of states, spin-polarised): 3.9 min on 16 vCPUs (AMD EPYC)."]}}